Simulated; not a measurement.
{"formula": "KCuS", "space_group": "Pnma", "property": "orbital make-up of the electronic states", "method": {"name": "r²SCAN+rVV10, with Löwdin's projections of the states", "program": "our DFT code", "known_error": "In our tests on 61 crystals, our DFT code and VASP agreed within 0.05 eV on a centre and 1 point on a share nine times in ten, but another choice of orbitals often changes a share by 10 to 60% of itself, and typically moves a centre by 0.1 eV, or by 0.3 for an early metal's d and 0.7 for a metal's p."}, "notes": ["Our DFT code projects the states on free atoms' orbitals, made orthogonal by Löwdin's method, and our own script averages over energy, so counts and shares are approximate.", "A shell's centre is the mean energy of the middle 80% of its filled states, over all its element's atoms, and its marks are the means around their 10% and 90% points. Its count includes its share of the bonds, so a formally empty shell has one too.", "Energies are from the valence-band top, and states are counted down to −12 eV, or −17 for K 3p and S 3p. A shell may have gaps between its marks, so its centre is a mean and needn't be a level. Weight in a distant band can pull a mark far out, and the centre too.", "The shares of the highest filled and the lowest empty state are means over any states that are degenerate with them. Those within 0.3 eV can differ, since a flatter band nearby can outweigh that state.", "The remaining notes are on the crystal's structure and ground state.", "A real form can lie above another if it is made at high pressure or temperature. DFT can also misrank two forms, as r²SCAN puts rutile above anatase, and hcp Co above bcc.", "r²SCAN+rVV10 puts Cu's and Ag's filled d levels too high, so such a compound's gap is typically 0.6 to 1.1 eV too narrow, and can close."], "caution": "Some of these results are doubtful; see the notes after them.", "structure": {"cell": {"a": 10.629, "b": 5.224, "c": 6.179}, "sites": [["K", "4c", 0.1556, 0.25, 0.4791], ["Cu", "4a", 0, 0, 0], ["S", "4c", 0.4114, 0.25, 0.7278]], "relaxed_in": "r²SCAN+rVV10", "starting_structure": "a calculated one from the Materials Project"}, "values": {"filled_shells": {"K 3p": {"electrons_per_atom": 6.0, "centre_eV": -13.85, "lower_mark_eV": -14.0, "upper_mark_eV": -13.6}, "Cu 3d": {"electrons_per_atom": 9.7, "centre_eV": -1.87, "lower_mark_eV": -3.5, "upper_mark_eV": -0.9}, "S 3p": {"electrons_per_atom": 5.1, "centre_eV": -2.75, "lower_mark_eV": -4.5, "upper_mark_eV": -0.7}}, "shares_within_0.3_eV_of_the_valence_band_top_percent": {"Cu 3d": 58, "S 3p": 34, "the rest": 8}, "shares_within_0.3_eV_of_the_conduction_band_bottom_percent": {"S 3p": 3, "Cu 3d": 1, "the rest": 95}, "shares_of_the_highest_filled_state_percent": {"Cu 3d": 63, "S 3p": 28, "the rest": 8}, "shares_of_the_lowest_empty_state_percent": {"S 3p": 1, "the rest": 99}}, "ground_state": {"method": "r²SCAN+rVV10", "program": "our DFT code", "energy_above_hull_meV_per_atom": 24, "magnetic_order": "none"}, "notes_on_the_results": {"notes": ["The highest energy at which K 3p holds most of the states is −13.74 eV, and the next band begins 0.65 eV above that.", "The rest of the states lies in shells that aren't named, such as most elements' outer s, or in no orbital, as between the atoms. At the conduction-band bottom it is so large that the named shells are a poor description. Most metals' empty p shells aren't projected on, so their neighbours' counts and shares take in part of that weight.", "The remaining notes are on the crystal's structure and ground state.", "Another structure of this formula, one from Alexandria in space group Cmcm, lies 12 meV per atom below the crystal."]}, "run_times": {"this_property": ["Our DFT code, r²SCAN+rVV10 single point with density of states (12 atoms, 60 k-points, 594-point k-mesh for the density of states): 24 s on 16 vCPUs (AMD EPYC)."]}}